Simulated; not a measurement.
{"series": "Loss of X from Mo(O)X4 as a radical, in the gas", "what_changes": "the ligand X", "about": "These values are gathered from the members' own records, and the series may have further members that aren't given here. A pair of members is compared in the methods that have both. The methods disagree on it if two put it in opposite orders, each by more than any stated margin, and it's otherwise too close to tell if one is within that margin. Signs are counted likewise. A percentage is null where the mean size is within the margin. Agreement between methods doesn't show that they're right.", "quantities": [{"quantity": "the reaction's enthalpy at 298 K, in kJ/mol", "methods_and_checks": ["Single points, in Gaussian bases, on PBE0-D3(BJ) structures, with shared vibrational and spin–orbit terms. CCSD(T) is in a triple-zeta basis, with MP2's correction to quadruple zeta. A member may never have been made. The check that follows covers only the members that are marked as within it. On 30 measured transition metals' bond enthalpies (nearly all to F, Cl or methyl, and none of them to Zr or Hf), ωB97M-V is off by a mean of 18 kJ/mol (4.8%), and passes the marks that were set beforehand."], "members": [{"member": "Mo(O)H4 (X = H)", "note": "In PBE0-D3(BJ), Mo(O)H3 keeps 1 stray imaginary mode, of up to 80i cm⁻¹, which pushing the atoms that way didn't remove.", "ωB97M-V": 256.6, "PBE0-D3(BJ)": 252.1, "r²SCAN-D4": 259.3, "ωB97M(2)": 262.1, "CCSD(T)": 263.2}, {"member": "Mo(O)Me4 (X = Me)", "note": "It's within the check.", "ωB97M-V": 131.0, "PBE0-D3(BJ)": 130.3, "r²SCAN-D4": 130.3, "ωB97M(2)": 149.1, "CCSD(T)": 146.7}, {"member": "Mo(O)Et4 (X = Et)", "note": "It's within the check.", "ωB97M-V": 127.8, "PBE0-D3(BJ)": 127.4, "r²SCAN-D4": 130.4, "ωB97M(2)": 152.6, "CCSD(T)": 151.7}, {"member": "MoOF4 (X = F)", "note": "It's within the check.", "ωB97M-V": 416.6, "PBE0-D3(BJ)": 419.2, "r²SCAN-D4": 464.3, "ωB97M(2)": 431.3, "CCSD(T)": 422.2}, {"member": "MoOCl4 (X = Cl)", "note": "It's within the check.", "ωB97M-V": 181.2, "PBE0-D3(BJ)": 201.5, "r²SCAN-D4": 229.9, "ωB97M(2)": 202.8, "CCSD(T)": 191.9}, {"member": "MoOBr4 (X = Br)", "note": "It's within the check. ωB97M-V's reaction energy is 28 kJ/mol below CCSD(T)'s 144 (both electronic), so the main value is unsure.", "ωB97M-V": 99.9, "PBE0-D3(BJ)": 133.9, "r²SCAN-D4": 159.5, "ωB97M(2)": 137.2, "CCSD(T)": 128.0}, {"member": "MoOI4 (X = I)", "note": "It's within the check. In ωB97M-V, MoOI4 is a mixture of spins (⟨S²⟩ is 0.94, against 0.00 for a pure singlet), and its energy isn't corrected for that.", "ωB97M-V": 55.7, "PBE0-D3(BJ)": 86.9, "r²SCAN-D4": 87.6, "ωB97M(2)": 64.2}, {"member": "MoO(NH2)4 (X = NH2, amido)", "ωB97M-V": 197.4, "PBE0-D3(BJ)": 201.7, "r²SCAN-D4": 216.6, "ωB97M(2)": 223.9, "CCSD(T)": 219.2}, {"member": "MoO(NMe2)4 (X = NMe2, dimethylamido)", "note": "ωB97M-V's reaction energy is 42 kJ/mol below CCSD(T)'s 173 (both electronic), so the main value is unsure.", "ωB97M-V": 119.3, "PBE0-D3(BJ)": 131.3, "r²SCAN-D4": 151.2, "ωB97M(2)": 163.5, "CCSD(T)": 161.1}, {"member": "MoO(NEtMe)4 (X = NEtMe, ethylmethylamido)", "ωB97M-V": 130.9, "PBE0-D3(BJ)": 138.4, "r²SCAN-D4": 159.2, "ωB97M(2)": 174.9}, {"member": "MoO(NEt2)4 (X = NEt2, diethylamido)", "ωB97M-V": 128.2, "PBE0-D3(BJ)": 133.2, "r²SCAN-D4": 152.8, "ωB97M(2)": 172.4}, {"member": "MoO(OH)4 (X = OH, hydroxo)", "ωB97M-V": 286.2, "PBE0-D3(BJ)": 290.1, "r²SCAN-D4": 321.6, "ωB97M(2)": 306.0, "CCSD(T)": 298.7}, {"member": "MoO(OMe)4 (X = OMe, methoxo)", "note": "ωB97M-V's reaction energy is 27 kJ/mol below CCSD(T)'s 298 (both electronic), so the main value is unsure.", "ωB97M-V": 256.4, "PBE0-D3(BJ)": 258.8, "r²SCAN-D4": 288.8, "ωB97M(2)": 285.7, "CCSD(T)": 283.2}, {"member": "MoO(OEt)4 (X = OEt, ethoxo)", "note": "ωB97M-V's reaction energy is 29 kJ/mol below CCSD(T)'s 301 (both electronic), so the main value is unsure.", "ωB97M-V": 256.8, "PBE0-D3(BJ)": 258.6, "r²SCAN-D4": 288.0, "ωB97M(2)": 287.7, "CCSD(T)": 285.8}, {"member": "MoO(OiPr)4 (X = OiPr, isopropoxo)", "ωB97M-V": 262.3, "PBE0-D3(BJ)": 263.4, "r²SCAN-D4": 290.1, "ωB97M(2)": 290.1}, {"member": "MoO(OtBu)4 (X = OtBu, tert-butoxo)", "ωB97M-V": 233.4, "PBE0-D3(BJ)": 230.7, "r²SCAN-D4": 254.6, "ωB97M(2)": 262.1}], "agreement": {"margin": 4.0, "all methods": {"on_each_member's_sign": {"agree": 16, "disagree": 0}, "on_each_pair's_order": {"agree": 99, "disagree": 7, "too_close_to_tell": 14}}, "PBE0-D3(BJ) against ωB97M-V": {"on_each_member's_sign": {"agree": 16, "disagree": 0}, "on_each_pair's_order": {"agree": 103, "disagree": 1, "too_close_to_tell": 16}, "mean_difference": 7.36, "mean_absolute_difference_as_percent_of_the_mean_size": 4.3, "mean_absolute_difference_in_changes_between_members_as_percent_of_their_mean_size": 11.5}, "r²SCAN-D4 against ωB97M-V": {"on_each_member's_sign": {"agree": 16, "disagree": 0}, "on_each_pair's_order": {"agree": 100, "disagree": 7, "too_close_to_tell": 13}, "mean_difference": 27.8, "mean_absolute_difference_as_percent_of_the_mean_size": 14.2, "mean_absolute_difference_in_changes_between_members_as_percent_of_their_mean_size": 18.3}, "ωB97M(2) against ωB97M-V": {"on_each_member's_sign": {"agree": 16, "disagree": 0}, "on_each_pair's_order": {"agree": 107, "disagree": 2, "too_close_to_tell": 11}, "mean_difference": 26.6, "mean_absolute_difference_as_percent_of_the_mean_size": 13.6, "mean_absolute_difference_in_changes_between_members_as_percent_of_their_mean_size": 13.4}, "CCSD(T) against ωB97M-V": {"on_each_member's_sign": {"agree": 11, "disagree": 0}, "on_each_pair's_order": {"agree": 49, "disagree": 2, "too_close_to_tell": 4}, "mean_difference": 20.2, "mean_absolute_difference_as_percent_of_the_mean_size": 9.6, "mean_absolute_difference_in_changes_between_members_as_percent_of_their_mean_size": 12.1}}}, {"quantity": "the length of the bond that breaks, in Å", "methods_and_checks": ["Relaxed in PBE0-D3(BJ), in the DFT code. On 33 measured gas-phase bond lengths, PBE0-D3(BJ) is off by a mean of 0.009 Å (0.5%), and passes the marks that were set beforehand."], "members": [{"member": "Mo(O)H4 (X = H)", "PBE0-D3(BJ)": 1.71}, {"member": "Mo(O)Me4 (X = Me)", "PBE0-D3(BJ)": 2.195}, {"member": "Mo(O)Et4 (X = Et)", "PBE0-D3(BJ)": 2.193}, {"member": "MoOF4 (X = F)", "PBE0-D3(BJ)": 1.833}, {"member": "MoOCl4 (X = Cl)", "PBE0-D3(BJ)": 2.279}, {"member": "MoOBr4 (X = Br)", "PBE0-D3(BJ)": 2.439}, {"member": "MoOI4 (X = I)", "PBE0-D3(BJ)": 2.753}, {"member": "MoO(NH2)4 (X = NH2, amido)", "PBE0-D3(BJ)": 1.981}, {"member": "MoO(NMe2)4 (X = NMe2, dimethylamido)", "PBE0-D3(BJ)": 2.02}, {"member": "MoO(NEtMe)4 (X = NEtMe, ethylmethylamido)", "PBE0-D3(BJ)": 2.019}, {"member": "MoO(NEt2)4 (X = NEt2, diethylamido)", "PBE0-D3(BJ)": 2.033}, {"member": "MoO(OH)4 (X = OH, hydroxo)", "PBE0-D3(BJ)": 1.934}, {"member": "MoO(OMe)4 (X = OMe, methoxo)", "PBE0-D3(BJ)": 1.904}, {"member": "MoO(OEt)4 (X = OEt, ethoxo)", "PBE0-D3(BJ)": 1.905}, {"member": "MoO(OiPr)4 (X = OiPr, isopropoxo)", "PBE0-D3(BJ)": 1.903}, {"member": "MoO(OtBu)4 (X = OtBu, tert-butoxo)", "PBE0-D3(BJ)": 1.888}]}]}